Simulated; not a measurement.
{"formula": "HfPd7Ge2", "space_group": "I4/mmm", "property": "optical response and colour of a metal", "method": {"name": "r²SCAN", "program": "dft", "known_error": "In our tests on 21 metals, its reflectance near 633 nm missed the measured one by 4 percentage points in the median, but by 19 to 28 in copper, TiN and AuAl₂, and in an earlier test by 38 in VN."}, "notes": ["The spectrum is that of independent particles, without local fields or spin–orbit coupling. The free electrons' damping isn't calculated, but taken as 0.1 eV. The transitions between bands are smeared by 0.1 eV, and their lifetimes, which would smooth peaks and dips, are left out.", "A reflectance is a flat surface's at normal incidence, and the colour is that of its mirror reflection in daylight. They and ε are means over polarisations. The film is free-standing and has that mean ε, and the sunlight is AM1.5G. The sphere is far smaller than the wavelength, and a value for a range is a mean over photon energy.", "The lowest plasmon is taken as the first energy at which ε₁ rises through zero with an ε₂ under 2, or under 5 if that zero is sharp."], "structure": {"cell": {"a": 4.01, "c": 20.079}, "sites": [["Hf", "2a", 0, 0, 0], ["Pd", "2b", 0, 0, 0.5], ["Pd", "4d", 0, 0.5, 0.25], ["Pd", "8g", 0, 0.5, 0.099], ["Ge", "4e", 0, 0, 0.3262]], "relaxed_in": "r²SCAN", "starting_structure": "a calculated one from the Alexandria database"}, "values": {"unscreened_plasma_energy_of_free_electrons_eV": 4.17, "least_unscreened_plasma_energy_over_polarisations_eV": 3.47, "polarisation_of_plasmon_and_onset": "across c", "lowest_plasmon_eV": null, "interband_onset_eV": null, "reflectance_percent": {"450 nm": 58, "550 nm": 59, "633 nm": 56, "650 nm": 55}, "permittivity_at_633_nm": {"ε1": 13, "ε2": 31}, "interband_ε2": {"0.5 eV": 17, "0.75 eV": 22, "1 eV": 15, "1.25 eV": 18, "1.5 eV": 22, "2 eV": 32, "3 eV": 14, "5 eV": 7.2}, "colour_CIELAB": {"L*": 81, "a*": -3, "b*": 0, "C*": 3}, "sunlight_absorbed_by_an_opaque_piece_percent": 45, "daylight_through_a_10_nm_film_percent": 13, "width_of_hyperbolic_range_eV": 0.0, "absorption_of_a_small_sphere_in_water_um2_per_um3": {"400 to 700 nm": 12, "700 to 1350 nm": 4.3}, "mean_interband_ε2_from_800_to_2500_nm": 19}, "ground_state": {"method": "r²SCAN", "program": "dft", "energy_above_hull_meV_per_atom": 31, "magnetic_order": "none"}, "notes_on_the_results": {"notes": ["The free electrons' plasma energy is 4.17 eV (4.5 across c and 3.5 along c). The plasmon is given for light polarised across c, where the crystal conducts best. That polarisation's ε₁ first rises through zero at 0.97 eV, but with an ε₂ of 18 that is too damped to count as a plasmon. That polarisation has no plasmon up to 24 eV.", "Up to 8 eV, the mean ε₂ of the transitions between bands has a local peak of 32 at 2.1 eV. For light polarised across c, the ε₂ of the transitions between bands is already over 1 at 0.3 eV, the lowest energy that is looked at, so no onset is given.", "At 633 nm, depending on the polarisation, it reflects 53% across c and 62% along c, a contrast of 9 points.", "The absorption of a small sphere of it in water has no strong, clear peak between 0.5 and 5 eV, but rises to 71 μm² per μm³ by 5 eV. The sphere's plasmon needs ε₁ near −3.5 and a small ε₂.", "From 0.71 eV to 0.96 eV, ε₁ is negative for one polarisation and positive for another, and that is the widest of several such stretches. But to count as hyperbolic it has to be larger in size than ε₂ in both, and no such range is 0.05 eV wide. Within that stretch it comes nearest at 0.80 eV, where ε is −8.8 + 27i across c and 6.6 + 16i along c."]}, "run_times": {"this_property": ["r²SCAN single point with independent-particle optics (10 atoms, 512 k-points, 180 bands, k·p interpolation between the k-points): 3.2 min on 4 vCPUs (AMD EPYC)."]}}